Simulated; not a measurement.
{"series": "Capture at the (+2/+1) level of Al_Zn in crystalline InGaZnO₄, with Ga and Zn ordered in rows, alone and with a neighbouring defect", "what_changes": "the neighbour", "about": "These values are gathered from the members' own records, and the series may have further members that aren't given here. A pair of members is compared in the methods that have both. The methods disagree on it if two put it in opposite orders, each by more than any stated margin, and it's otherwise too close to tell if one is within that margin. Signs are counted likewise. A percentage is null where the mean size is within the margin. Agreement between methods doesn't show that they're right.", "quantities": [{"quantity": "the level above the valence band, in eV", "methods_and_checks": ["DFT, in supercells of 120 to 224 sites, with the screened hybrid HSE06, r²SCAN with 1/ε∞ of exact exchange (DD-r²SCAN), the middle-range hybrid HISS and plain r²SCAN. Each has its own band edges and its own curves, along the line between the two charges' minima. A small v is a vacancy. HSE06's levels passed their lab check, missing 55 measured ones, mostly in Si, Ge and GaN, by 0.13 eV on average (10% of the gap), while HISS's and r²SCAN's failed it. HSE06's differences within a host missed by 0.14 eV, nearly their own mean size, its only three in oxides were about 0.4 eV too shallow, and no gate oxide or silicon nitride was checked."], "members": [{"member": "Al_Zn–v_Zn", "note": "+1 is never the stable charge.", "HSE06": 1.04, "DD-r²SCAN": 1.61, "HISS": 1.57, "r²SCAN": 0.07}, {"member": "Al_Zn–N_O", "note": "It lies on site 3 of O's 4 kinds (2 Ga and 2 Zn at a mean 2.03 Å in the crystal). +2 is never the stable charge. Its own record has further notes. It's outside the gap in r²SCAN.", "HSE06": 0.55, "DD-r²SCAN": 0.85, "HISS": 1.0, "r²SCAN": -0.66}], "agreement": {"margin": 0.03, "all methods": {"on_each_member's_sign": {"agree": 1, "disagree": 1}, "on_each_pair's_order": {"agree": 1, "disagree": 0}}, "DD-r²SCAN against HSE06": {"on_each_member's_sign": {"agree": 2, "disagree": 0}, "on_each_pair's_order": {"agree": 1, "disagree": 0}, "mean_difference": 0.435, "mean_absolute_difference_as_percent_of_the_mean_size": 54.7, "mean_absolute_difference_in_changes_between_members_as_percent_of_their_mean_size": 55.1}, "HISS against HSE06": {"on_each_member's_sign": {"agree": 2, "disagree": 0}, "on_each_pair's_order": {"agree": 1, "disagree": 0}, "mean_difference": 0.49, "mean_absolute_difference_as_percent_of_the_mean_size": 61.6, "mean_absolute_difference_in_changes_between_members_as_percent_of_their_mean_size": 16.3}, "r²SCAN against HSE06": {"on_each_member's_sign": {"agree": 1, "disagree": 1}, "on_each_pair's_order": {"agree": 1, "disagree": 0}, "mean_difference": -1.09, "mean_absolute_difference_as_percent_of_the_mean_size": 137.1, "mean_absolute_difference_in_changes_between_members_as_percent_of_their_mean_size": 49.0}}}, {"quantity": "the mean of the two charges' relaxation energies, in eV", "methods_and_checks": ["DFT, in supercells of 120 to 224 sites, with the screened hybrid HSE06, r²SCAN with 1/ε∞ of exact exchange (DD-r²SCAN), the middle-range hybrid HISS and plain r²SCAN. Each has its own band edges and its own curves, along the line between the two charges' minima. A small v is a vacancy. These missed their lab check: 20 in HSE06, mostly in GaN, were too large by 0.17 eV on average (53% of their mean), as an offset and not a factor, though changes within a host were good to 28%."], "members": [{"member": "Al_Zn–v_Zn", "note": "+1 is never the stable charge. r²SCAN's rests on an extended curve.", "HSE06": 1.44, "DD-r²SCAN": 1.55, "HISS": 1.64, "r²SCAN": 1.16}, {"member": "Al_Zn–N_O", "note": "It lies on site 3 of O's 4 kinds (2 Ga and 2 Zn at a mean 2.03 Å in the crystal). +2 is never the stable charge. Its own record has further notes. HSE06's, DD-r²SCAN's, HISS's and r²SCAN's rest on an extended curve. In r²SCAN the relaxation energy of Al_Zn–N_O(+2) is from a calculated point that the curves leave out, where the carrier has partly spread.", "HSE06": 2.96, "DD-r²SCAN": 3.37, "HISS": 3.69}]}, {"quantity": "the classical barrier to capturing an electron, in eV, where the level is in the gap and the curves give one under 2.5", "methods_and_checks": ["DFT, in supercells of 120 to 224 sites, with the screened hybrid HSE06, r²SCAN with 1/ε∞ of exact exchange (DD-r²SCAN), the middle-range hybrid HISS and plain r²SCAN. Each has its own band edges and its own curves, along the line between the two charges' minima. A small v is a vacancy. These missed their lab check: half of 16 in HSE06 were 0.12 to 2.3 eV where the measured activation energy is under 0.09, so a high one doesn't show that the real capture is slow."], "members": [{"member": "Al_Zn–v_Zn", "note": "+1 is never the stable charge. r²SCAN's rests on an extended curve.", "HSE06": 0.03, "HISS": 0.09, "r²SCAN": 0.03}, {"member": "Al_Zn–N_O", "note": "It lies on site 3 of O's 4 kinds (2 Ga and 2 Zn at a mean 2.03 Å in the crystal). +2 is never the stable charge. Its own record has further notes. DD-r²SCAN's and HISS's rest on an extended curve."}]}, {"quantity": "the classical barrier to capturing a hole, in eV, where the level is in the gap and the curves give one under 2.5", "methods_and_checks": ["DFT, in supercells of 120 to 224 sites, with the screened hybrid HSE06, r²SCAN with 1/ε∞ of exact exchange (DD-r²SCAN), the middle-range hybrid HISS and plain r²SCAN. Each has its own band edges and its own curves, along the line between the two charges' minima. A small v is a vacancy. These missed their lab check: half of 16 in HSE06 were 0.12 to 2.3 eV where the measured activation energy is under 0.09, so a high one doesn't show that the real capture is slow."], "members": [{"member": "Al_Zn–v_Zn", "note": "+1 is never the stable charge. DD-r²SCAN's and r²SCAN's rest on an extended curve.", "HSE06": 0.02, "DD-r²SCAN": 0.01, "HISS": 0.0}, {"member": "Al_Zn–N_O", "note": "It lies on site 3 of O's 4 kinds (2 Ga and 2 Zn at a mean 2.03 Å in the crystal). +2 is never the stable charge. Its own record has further notes."}]}]}